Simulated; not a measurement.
{"formula": "K3LaEr2Se6", "space_group": "C2/m", "property": "orbital make-up of the electronic states", "method": {"name": "r²SCAN+rVV10, with Löwdin's projections of the states", "program": "our DFT code", "known_error": "In our tests on 61 crystals, our DFT code and VASP agreed within 0.05 eV on a centre and 1 point on a share nine times in ten, but another choice of orbitals often changes a share by 10 to 60% of itself, and typically moves a centre by 0.1 eV, or by 0.3 for an early metal's d and 0.7 for a metal's p."}, "notes": ["Our DFT code projects the states on free atoms' orbitals, made orthogonal by Löwdin's method, and our own script averages over energy, so counts and shares are approximate.", "A shell's centre is the mean energy of the middle 80% of its filled states, over all its element's atoms, and its marks are the means around their 10% and 90% points. Its count includes its share of the bonds, so a formally empty shell has one too.", "Energies are from the valence-band top, and states are counted down to −12 eV, or −17 for K 3p, La 5d, Er 5d and Se 4p. A shell may have gaps between its marks, so its centre is a mean and needn't be a level. Weight in a distant band can pull a mark far out, and the centre too.", "The shares of the highest filled and the lowest empty state are means over any states that are degenerate with them. Those within 0.3 eV can differ, since a flatter band nearby can outweigh that state.", "The rest of the states lies in shells that aren't named, such as most elements' outer s, or in no orbital, as between the atoms. Most metals' empty p shells aren't projected on, so their neighbours' counts and shares take in part of that weight.", "The d shells of La and Er are wide enough to take in part of the neighbours' states, so their weight in the filled states can be too high.", "The f shell of La is empty in the free atom, so its count is mixed in from other states, and its weight in the filled states depends much on the projection.", "These states are calculated without spin–orbit coupling, which would split Se 4p.", "The remaining notes are on the crystal's structure and ground state.", "Er is calculated as trivalent, with its 4f electrons held in the core, so their moment and levels are left out. Its PAW file is pslibrary's, regenerated with an added f projector that was set by agreement with VASP.", "The gap in r²SCAN+rVV10 is usually too narrow, but the 4f levels that are left out, above all Pr's and Tb's, can really lie inside a wide gap, and make the real one narrower still."], "values": {"filled_shells": {"K 3p": {"electrons_per_atom": 6.0, "centre_eV": -13.05, "lower_mark_eV": -13.2, "upper_mark_eV": -12.8}, "La 5d": {"electrons_per_atom": 1.8, "centre_eV": null, "lower_mark_eV": null, "upper_mark_eV": -1.0}, "La 4f": {"electrons_per_atom": 0.2, "centre_eV": -0.86, "lower_mark_eV": -3.6, "upper_mark_eV": -0.3}, "Er 5d": {"electrons_per_atom": 1.8, "centre_eV": null, "lower_mark_eV": null, "upper_mark_eV": -1.1}, "Se 4p": {"electrons_per_atom": 4.9, "centre_eV": -1.42, "lower_mark_eV": -2.6, "upper_mark_eV": -0.5}}, "shares_within_0.3_eV_of_the_valence_band_top_percent": {"Se 4p": 93, "La 4f": 2, "Er 5d": 1, "La 5d": 1, "the rest": 2}, "shares_within_0.3_eV_of_the_conduction_band_bottom_percent": {"Er 5d": 44, "La 5d": 31, "Se 4p": 8, "La 4f": 1, "the rest": 16}, "shares_of_the_highest_filled_state_percent": {"Se 4p": 95, "La 4f": 3, "the rest": 1}, "shares_of_the_lowest_empty_state_percent": {"Er 5d": 45, "La 5d": 31, "Se 4p": 7, "the rest": 17}}, "structure": {"cell": {"a": 7.318, "b": 12.681, "c": 7.937, "beta": 107.96}, "sites": [["K", "2a", 0, 0, 0], ["K", "4g", 0, 0.3363, 0], ["La", "2d", 0, 0.5, 0.5], ["Er", "4h", 0, 0.167, 0.5], ["Se", "4i", 0.2216, 0, 0.7082], ["Se", "8j", 0.2437, 0.3261, 0.709]], "relaxed_in": "r²SCAN+rVV10", "starting_structure": "a calculated one from the Alexandria database"}, "ground_state": {"method": "r²SCAN+rVV10", "program": "our DFT code", "energy_above_hull_meV_per_atom": 9, "magnetic_order_without_4f_moments": "none"}, "notes_on_the_results": {"notes": ["Part of La 5d lies far down, among the s bands, which pull its lower mark down to −10.6 eV, and can pull its centre too, which comes out at −2.59 eV, so neither is given as a value.", "Part of Er 5d lies far down, among the s bands, which pull its lower mark down to −11.1 eV, and can pull its centre too, which comes out at −2.66 eV, so neither is given as a value.", "The highest energy at which K 3p holds most of the states is −12.93 eV, and the next band begins 0.85 eV above that."]}, "run_times": {"this_property": ["Our DFT code, r²SCAN+rVV10 single point with density of states (12 atoms, 4×4×4 k-mesh, 648-point k-mesh for the density of states): 67 s on 16 vCPUs (Intel Xeon)."]}}